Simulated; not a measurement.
{"formula": "BiNiTe", "space_group": "P2_13", "property": "band gap", "method": {"name": "HSE06, without phonons or spin–orbit coupling", "program": "dft", "known_error": "In our tests HSE06 closed several narrow gaps, of up to 0.3 eV, and an optical one of 0.75 eV. A zero can also be false where the real crystal has a lower symmetry."}, "notes": ["The calculation keeps the crystal's symmetry, so it could miss a gap that needs orbitals or charges to order, or atoms to pair."], "caution": "The crystal's structure or ground state is in some doubt; see the notes after the results.", "values": {"band_gap_eV": 0.0, "band_gap_with_spin_orbit_eV": null}, "structure": {"cell": {"a": 6.468}, "sites": [["Bi", "4a", 0.3642, 0.3642, 0.3642], ["Ni", "4a", 0.0082, 0.0082, 0.0082], ["Te", "4a", 0.6308, 0.6308, 0.6308]], "relaxed_in": "r²SCAN", "starting_structure": "a calculated one from the Alexandria database"}, "ground_state": {"method": "r²SCAN", "program": "dft", "energy_above_hull_meV_per_atom": 18, "band_gap_eV": 0.0, "band_gap_with_spin_orbit_eV": 0.0, "magnetic_order": "none"}, "notes_on_the_results": {"notes": ["HSE06 with spin–orbit coupling wasn't run, since so plain a metal would have no gap with it either.", "The remaining notes are on the crystal's structure and ground state.", "The crystal lies 18 meV per atom above another structure of this formula, one from OQMD in space group Pmn2_1."]}, "run_times": {"this_property": ["HSE06 single point with band energies (12 atoms, 54 k-points, bands at 4 k-points): 56 s on 16 vCPUs (Intel Xeon).", "HSE06 single point (12 atoms, 54 k-points): 12 s on 16 vCPUs (AMD EPYC).", "Together these used 18 vCPU-minutes."]}}